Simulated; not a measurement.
{"formula": "LiYP4O12", "space_group": "C2/c", "property": "orbital make-up of the electronic states", "method": {"name": "r²SCAN, with Löwdin's projections of the states", "program": "our DFT code", "known_error": "In our tests on 61 crystals, our DFT code and VASP agreed within 0.05 eV on a centre and 1 point on a share nine times in ten, but another choice of orbitals often changes a share by 10 to 60% of itself, and typically moves a centre by 0.1 eV, or by 0.3 for an early metal's d and 0.7 for a metal's p."}, "notes": ["Our DFT code projects the states on free atoms' orbitals, made orthogonal by Löwdin's method, and our own script averages over energy, so counts and shares are approximate.", "A shell's centre is the mean energy of the middle 80% of its filled states, over all its element's atoms, and its marks are the means around their 10% and 90% points. Its count includes its share of the bonds, so a formally empty shell has one too.", "What a shell has below the lowest energy that is counted, as in the 2s bands of N, O and F, is left out, so its count can be short.", "Energies are from the valence-band top, and states are counted down to −12 eV. A shell may have gaps between its marks, so its centre is a mean and needn't be a level. Weight in a distant band can pull a mark far out, and the centre too.", "The shares of the highest filled and the lowest empty state are means over any states that are degenerate with them. Those within 0.3 eV can differ, since a flatter band nearby can outweigh that state.", "The d shell of Y is wide enough to take in part of the neighbours' states, so its weight in the filled states can be too high.", "The remaining notes are on the crystal's structure and ground state.", "The gap in r²SCAN is typically 20 to 30% too narrow, by our tests."], "caution": "Some of these results are doubtful; see the notes after them.", "structure": {"cell": {"a": 16.26, "b": 7.025, "c": 9.581, "beta": 126.13}, "sites": [["Li", "4e", 0, 0.2065, 0.25], ["Y", "4e", 0, 0.7028, 0.25], ["P", "8f", 0.1372, 0.0531, 0.615], ["P", "8f", 0.1461, 0.3489, 0.1953], ["O", "8f", 0.0646, 0.0038, 0.4271], ["O", "8f", 0.0703, 0.4149, 0.2244], ["O", "8f", 0.1129, 0.2171, 0.683], ["O", "8f", 0.1279, 0.3833, 0.0261], ["O", "8f", 0.1567, 0.1245, 0.2338], ["O", "8f", 0.2449, 0.0792, 0.6477]], "relaxed_in": "r²SCAN", "starting_structure": "a calculated one from the Materials Project"}, "values": {"filled_shells": {"Y 4d": {"electrons_per_atom": 1.1, "centre_eV": -3.2, "lower_mark_eV": -5.5, "upper_mark_eV": -0.8}, "P 3p": {"electrons_per_atom": 1.1, "centre_eV": -5.42, "lower_mark_eV": -9.7, "upper_mark_eV": -1.8}, "O 2p": {"electrons_per_atom": 5.0, "centre_eV": -2.56, "lower_mark_eV": -6.7, "upper_mark_eV": -0.4}}, "shares_within_0.3_eV_of_the_valence_band_top_percent": {"O 2p": 97, "P 3p": 1, "the rest": 2}, "shares_within_0.3_eV_of_the_conduction_band_bottom_percent": {"Y 4d": 9, "O 2p": 5, "P 3p": 2, "the rest": 85}, "shares_of_the_highest_filled_state_percent": {"O 2p": 97, "P 3p": 1, "the rest": 2}, "shares_of_the_lowest_empty_state_percent": {"O 2p": 3, "P 3p": 1, "Y 4d": 1, "the rest": 95}}, "ground_state": {"method": "r²SCAN", "program": "our DFT code", "energy_above_hull_meV_per_atom": 0, "magnetic_order": "none"}, "notes_on_the_results": {"notes": ["The rest of the states lies in shells that aren't named, such as most elements' outer s, or in no orbital, as between the atoms. At the conduction-band bottom it is so large that the named shells are a poor description. Most metals' empty p shells aren't projected on, so their neighbours' counts and shares take in part of that weight."]}, "run_times": {"this_property": ["Our DFT code, r²SCAN single point with density of states (36 atoms, 5×5×5 k-mesh, 10×10×10 k-mesh for the density of states): 1.8 min on 16 vCPUs (AMD EPYC)."]}}